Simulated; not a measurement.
{"formula": "SmCrS3", "space_group": "Pnma", "property": "surface energy and band edges", "of": {"face": "(1 0 1)", "termination": "S, with Sm at 0.64 Å beneath it as cut"}, "method": {"name": "r²SCAN on a slab", "program": "our DFT code", "known_error": "Magnets with a gap are untested, and on ten faces of other crystals ionisation energies were on average 0.8 eV too low in r²SCAN and 0.4 eV off in HSE06, and up to 1.7 and 1.1 too low."}, "notes": ["The slab was started in the crystal's magnetic order, and no other was tried at the face.", "The moments are sizes, for each element's outermost atoms, however deep those lie. Each is within a sphere whose radius is about 0.4 of its atom's shortest bond, so a change in that bond at the face changes the value by that alone.", "The cut isn't flat, but goes round some atoms.", "The cut breaks 21.2 Sm–S (2.91 to 3.11 Å) bonds per nm², for the two new faces together.", "The slab's atoms weren't shaken in DFT, so any distortion that orders the orbitals at the face may have been missed. In our tests with a U on six faces whose ions have a choice of orbitals, shaking lowered two surface energies, by 12 and 23%.", "The band edges leave out the 4f levels of Sm, which may really lie in the gap and set the ionisation energy or the affinity.", "The slab is bare and stoichiometric. A learned potential (PET-OMat) chose its cut and starting positions, from which r²SCAN relaxed it, with its middle held. A reconstruction may have been missed.", "The remaining notes are on the crystal's structure and ground state.", "The measured crystal that matches it was made under high pressure, and may be only metastable at normal pressure.", "Sm is calculated as trivalent, with its 4f electrons held in the core, so their moment and levels are left out. Its PAW file is pslibrary's, regenerated with an added f projector that was set by agreement with VASP.", "Sm's empty 4f level may really lie below the conduction band, and narrow the gap.", "r²SCAN can choose the wrong magnetic order, or give one to a crystal that really has none."], "caution": "Some of these results are doubtful; see the notes after them.", "structure": {"cell": {"a": 7.668, "b": 3.749, "c": 13.037}, "sites": [["Sm", "4c", 0.0908, 0.25, 0.1712], ["Cr", "4c", 0.345, 0.25, 0.949], ["S", "4c", 0.1943, 0.25, 0.7894], ["S", "4c", 0.3394, 0.25, 0.5058], ["S", "4c", 0.4833, 0.25, 0.1113]], "relaxed_in": "r²SCAN", "starting_structure": "a measured one from the Crystallography Open Database", "slab": {"atoms": 60, "thickness_A": 19.8, "surface_cell": {"a": 3.75, "b": 15.12, "gamma": 90.0}}}, "values": {"surface_energy_J_per_m2": 0.71, "ionisation_energy_eV": 5.77, "electron_affinity_eV": 5.13, "gap_at_face_eV": 0.65, "tensile_surface_stress_averaged_over_directions_N_per_m": 1.1, "outer_atoms_move_out_from_slab_middle_A": {"S": 0.08}, "moment_within_spheres_of_topmost_atoms_μB": {"Cr": 2.75}, "their_moment_within_spheres_in_the_crystal_μB": {"Cr": 2.7}}, "ground_state": {"method": "r²SCAN", "program": "our DFT code", "energy_above_hull_meV_per_atom": 0, "magnetic_order_without_4f_moments": "antiferromagnetic"}, "notes_on_the_results": {"notes": ["A calculation of the band edges in HSE06 failed.", "The surface stress isn't converged with thickness: a thinner slab gives 0.8 N/m.", "The remaining notes are on the crystal's structure and ground state.", "Against the structure on which the magnetic orders were first compared, the lowest one's relaxation strains the crystal by up to 1.6% and shifts atoms by up to 0.07 Å.", "Without a U, the gap in r²SCAN of a compound with moments on an open d shell can be several times too narrow."]}, "run_times": {"this_property": ["The learned potential PET-OMat, first guess at the structure, which DFT may not use (20 atoms): 8 s on 4 vCPUs (Intel Xeon).", "The learned potential PET-OMat, screening and relaxations of candidate slabs, 4 runs: from 45 s (at most 96 atoms, 1 face) to 4.6 min (at most 96 atoms, 12 faces) on 16 vCPUs, summing to 11 min.", "Our DFT code, r²SCAN relaxation in a fixed cell, 6 runs (spin-polarised, cell with vacuum): from 23 s (20 atoms, 18 k-points, 5 steps) to 2.2 min (40 atoms, 12 k-points, 6 steps) on 16 vCPUs, summing to 7.7 min.", "Our DFT code, r²SCAN single point, 11 runs (spin-polarised): from 18 s (20 atoms, 96 k-points) to 3.1 min (40 atoms, 32 k-points, cell with vacuum) on 16 vCPUs, summing to 12 min.", "Our DFT code, r²SCAN single point (20 atoms, 15 k-points, spin-polarised, cell with vacuum): 72 s on 4 vCPUs (Intel Xeon).", "Our DFT code, r²SCAN single point with band energies, 4 runs (spin-polarised): from 16 s (20 atoms, 64 k-points, bands at 1 k-point) to 4.5 min (60 atoms, 24 k-points, bands at 21 k-points, cell with vacuum) on 16 vCPUs, summing to 8.4 min.", "Our DFT code, r²SCAN single point with band energies (20 atoms, 24 k-points, bands at 1 k-point, spin-polarised): 37 s on 4 vCPUs (Intel Xeon).", "Our DFT code, HSE06 single point, 4 runs (spin-polarised): from 3.6 min (20 atoms, 24 k-points) to 2.2 h (40 atoms, 10 k-points, cell with vacuum) on 16 vCPUs, summing to 2.6 h.", "Our DFT code, PBEsol+U single point, 6 runs (20 atoms, 8 k-points, spin-polarised): 10 to 19 s each on 4 vCPUs (AMD EPYC), summing to 94 s.", "Our DFT code, PBEsol+U search for the lowest filling of the orbitals (20 atoms, 8 k-points, spin-polarised, light settings): 11 s on 4 vCPUs (AMD EPYC).", "Our DFT code, HSE06 single point, unfinished (40 atoms, 10 k-points, spin-polarised, cell with vacuum): 5.0 h on 16 vCPUs (Intel Xeon).", "Together these used 132 vCPU-hours.", "These runs were for 3 cuts of its faces together."]}}